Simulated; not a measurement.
{"formula": "BaSr(SeO3)2", "space_group": "R-3", "property": "electric field gradients and quadrupole couplings", "method": {"name": "r²SCAN", "program": "dft", "known_error": "In our tests on 74 crystals, 83 quadrupole couplings of various elements lay typically 10% from the measured ones, and within 25% four times in five, though small ones can be far off."}, "notes": ["The gradients are for atoms at rest. Vzz is the tensor's principal value of largest size. A coupling is the size of eQVzz/h, for the isotope's tabulated quadrupole moment Q (Stone, IAEA, INDC(NDS)-0833, 2021).", "The remaining notes are on the crystal's structure and ground state.", "The gap in r²SCAN is typically 20 to 30% too narrow, by our tests."], "structure": {"cell": {"a": 5.862, "c": 18.12}, "sites": [["Ba", "3a", 0, 0, 0], ["Sr", "3b", 0, 0, 0.5], ["Se", "6c", 0, 0, 0.2084], ["O", "18f", 0.034, 0.2795, 0.2475]], "relaxed_in": "r²SCAN", "starting_structure": "a calculated one from the Alexandria database"}, "values": {"sites": {"Ba": {"Vzz_1e21_V_per_m2": 2.68, "asymmetry": 0.0, "isotope": "137Ba", "quadrupole_coupling_size_MHz": 15.3, "highest_NQR_line_MHz": 7.65}, "Sr": {"Vzz_1e21_V_per_m2": -0.48, "asymmetry": 0.0, "isotope": "87Sr", "quadrupole_coupling_size_MHz": 3.53, "highest_NQR_line_MHz": 0.589}, "Se": {"Vzz_1e21_V_per_m2": -34.3, "asymmetry": 0.0}, "O": {"Vzz_1e21_V_per_m2": 13.5, "asymmetry": 0.12, "Vzz_axis": "towards a neighbouring Se", "isotope": "17O", "quadrupole_coupling_size_MHz": 8.33, "highest_NQR_line_MHz": 2.49}}}, "ground_state": {"method": "r²SCAN", "program": "dft", "energy_above_hull_meV_per_atom": 95, "magnetic_order": "none"}, "notes_on_the_results": {"notes": ["Among the atoms of O, Vzz lies along 3 different directions.", "By Löwdin's projections, O's p orbital along the axis of Vzz holds 1.40 electrons, and the two across it 1.78 each on average. These counts move charge from anions to cations, so they compare only between sites with like neighbours, and to about 0.03 electron. In our tests such counts followed large changes of a gradient, but not always those of about 10%."]}, "run_times": {"this_property": ["r²SCAN single point with electric field gradients (10 atoms, 245 k-points): 10 s on 4 vCPUs (AMD EPYC).", "r²SCAN single point (10 atoms, 245 k-points): 11 s on 4 vCPUs (AMD EPYC).", "Together these used 84 vCPU-seconds."]}}